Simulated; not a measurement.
{"formula": "C4H4CoN2O6V2", "space_group": "C2/c", "property": "magnetic ordering temperature, exchange couplings and magnons", "method": {"name": "r²SCAN+rVV10 fit to collinear orders' energies, with a classical Monte Carlo", "program": "The DFT code and UppASD 6.0.2", "known_error": "On insulators in our tests, it came within a quarter of the measured ordering temperature for 8 of 17, and was mostly too high."}, "notes": ["The couplings are from the energies of collinear orders, with the relaxed crystal held. 16 runs were made, in cells of up to 76 atoms. The k-meshes have 12 to 24 points.", "The magnons are from linear spin-wave theory without anisotropy.", "The Curie–Weiss temperature is much rougher than an ordering temperature, and can have the wrong sign where couplings compete.", "A coupling's neighbours are the number of such pairs that an atom of its first site has, on average.", "With the same couplings, quantum spins S would have mean-field and Curie–Weiss temperatures (S + 1)/S times as large as these classical ones.", "The remaining notes are on the crystal's structure and ground state.", "Without a U, the gap in r²SCAN+rVV10 of a compound with moments on an open d shell can be several times too narrow.", "r²SCAN+rVV10 can choose the wrong magnetic order, or give one to a crystal that really has none."], "caution": "Some of these results are doubtful; see the notes after them.", "values": {"neel_temperature_K": 5.4, "mean_field_temperature_K": 7.7, "curie_weiss_temperature_K": -8.7, "model_keeps_the_order": true, "magnon_bandwidth_meV": 1.4, "fastest_magnon_speed_km_per_s": 0.81, "slowest_magnon_speed_km_per_s": 0.48, "mean_spins_with_what_they_induce_μB": {"Co": 3.0}, "chief_couplings": [{"pair": "Co–Co", "distance_Å": 6.0, "neighbours": 4, "spins": "opposed", "J_meV": -0.33}, {"pair": "Co–Co", "distance_Å": 6.04, "neighbours": 2, "spins": "opposed", "J_meV": -0.4}, {"pair": "Co–Co", "distance_Å": 6.99, "neighbours": 2, "spins": "parallel", "J_meV": -0.04}, {"pair": "Co–Co", "distance_Å": 8.04, "neighbours": 2, "spins": "parallel", "J_meV": -0.02}]}, "structure": {"cell": {"a": 12.778, "b": 9.746, "c": 6.988, "beta": 111.73}, "sites": [["Co", "4c", 0.25, 0.25, 0], ["V", "8f", 0.1062, 0.0239, 0.1927], ["C", "4e", 0, 0.415, 0.25], ["C", "4e", 0, 0.6876, 0.25], ["C", "8f", 0.0992, 0.4884, 0.3387], ["O", "8f", 0.0598, 0.0465, 0.4223], ["O", "8f", 0.1728, 0.1649, 0.1788], ["O", "8f", 0.1987, 0.0991, 0.8077], ["N", "8f", 0.0992, 0.3739, 0.839], ["H", "4e", 0, 0.304, 0.25], ["H", "4e", 0, 0.7985, 0.25], ["H", "8f", 0.1798, 0.4377, 0.4106]], "relaxed_in": "r²SCAN+rVV10", "starting_structure": "a measured one from the Crystallography Open Database"}, "ground_state": {"method": "r²SCAN+rVV10", "program": "dft", "energy_above_hull_meV_per_atom": 150, "magnetic_order": "antiferromagnetic"}, "notes_on_the_results": {"notes": ["They are fitted to E = −Σ J e·e over pairs of unit vectors, so a positive J favours parallel spins. There are 7 couplings, out to 9.0 Å, which take in those of longer bonds. Of the couplings, 3 are too small to tell from none, and taken as none. The fit has no separate term for one bond within that reach, at 8.96 Å, so its coupling is either missing or taken in by others. The fit misses the energies by 0.02 meV per spin, where those energies span 2.1 meV per spin.", "All of one atom's couplings add up to: Co +1.99 meV. In such a sum each counts as positive where it favours this order. In the model, parallel spins lie 2.1 meV per spin above this order, with the structure held.", "In the model this order is stable against every small turn, so no spiral, canting or other order lies lower.", "The remaining notes are on the crystal's structure and ground state.", "Learned potentials relaxed some other structures of this formula and put them higher, and DFT didn't calculate them, so one may still be lower."]}, "run_times": {"this_property": ["r²SCAN+rVV10 single point, 16 runs (spin-polarised): from 17 s (38 atoms, 24 k-points) to 52 s (76 atoms, 18 k-points) on 16 vCPUs (AMD EPYC), summing to 9.0 min.", "UppASD, classical Heisenberg Monte Carlo temperature scan with the model's ground state and spin waves (2 spins and 10 couplings per cell, supercells of some thousands of spins): 23 s on 16 vCPUs (AMD EPYC).", "Together these used 2.5 vCPU-hours."]}}